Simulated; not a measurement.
{"formula": "Y3Rh3In2Sn", "space_group": "Amm2", "property": "optical response and colour of a metal", "method": {"name": "r²SCAN", "program": "dft", "known_error": "In our tests on 21 metals, its reflectance near 633 nm missed the measured one by 4 percentage points in the median, but by 19 to 28 in copper, TiN and AuAl₂, and in an earlier test by 38 in VN."}, "notes": ["The spectrum is that of independent particles, without local fields or spin–orbit coupling. The free electrons' damping isn't calculated, but taken as 0.1 eV. The transitions between bands are smeared by 0.1 eV, and their lifetimes, which would smooth peaks and dips, are left out.", "A reflectance is a flat surface's at normal incidence, and the colour is that of its mirror reflection in daylight. They and ε are means over polarisations. The film is free-standing and has that mean ε, and the sunlight is AM1.5G. The sphere is far smaller than the wavelength, and a value for a range is a mean over photon energy. The dip is the lowest clear local minimum from 390 to 750 nm, and its place is only rough.", "The lowest plasmon is taken as the first energy at which ε₁ rises through zero with an ε₂ under 2, or under 5 if that zero is sharp. The strongest peak of energy loss can lie far higher. Over 8 eV ε₁ often grazes zero, so the plasmon can be many eV wide, and another zero could have counted. Its energy hasn't been tested against measurement."], "structure": {"cell": {"a": 3.895, "b": 13, "c": 7.497}, "sites": [["Y", "2a", 0, 0, 0], ["Y", "4d", 0, 0.2029, 0.3863], ["Rh", "2a", 0, 0, 0.5854], ["Rh", "4e", 0.5, 0.1644, 0.0948], ["In", "4e", 0.5, 0.1287, 0.7203], ["Sn", "2b", 0.5, 0, 0.3362]], "relaxed_in": "r²SCAN", "starting_structure": "a calculated one from the Open Quantum Materials Database"}, "values": {"unscreened_plasma_energy_of_free_electrons_eV": 3.18, "least_unscreened_plasma_energy_over_polarisations_eV": 2.4, "polarisation_of_plasmon_and_onset": "along a", "lowest_plasmon_eV": 13.47, "interband_onset_eV": null, "reflectance_percent": {"450 nm": 52, "550 nm": 48, "633 nm": 43, "650 nm": 44}, "permittivity_at_633_nm": {"ε1": 2.5, "ε2": 13}, "dip_in_reflectance": {"wavelength_nm": 620, "reflectance_percent": 43}, "interband_ε2": {"0.5 eV": 71, "0.75 eV": 53, "1 eV": 35, "1.25 eV": 24, "1.5 eV": 18, "2 eV": 13, "3 eV": 13, "5 eV": 7.8}, "colour_CIELAB": {"L*": 74, "a*": -3, "b*": -5, "C*": 6}, "sunlight_absorbed_by_an_opaque_piece_percent": 43, "daylight_through_a_10_nm_film_percent": 27, "width_of_hyperbolic_range_eV": 0.0, "absorption_of_a_small_sphere_in_water_um2_per_um3": {"400 to 700 nm": 16, "700 to 1350 nm": 6.9}, "mean_interband_ε2_from_800_to_2500_nm": 38}, "ground_state": {"method": "r²SCAN", "program": "dft", "energy_above_hull_meV_per_atom": 7, "magnetic_order": "none"}, "notes_on_the_results": {"notes": ["The free electrons' plasma energy is 3.18 eV (4.2 along a, 2.6 along b and 2.4 along c). The plasmon is given for light polarised along a, where the crystal conducts best. That polarisation's ε₁ first rises through zero at 1.72 eV, but with an ε₂ of 19 that is too damped to count as a plasmon. The lowest zero that is sharp, or has little loss, is the plasmon at 13.47 eV.", "Up to 8 eV, the mean ε₂ of the transitions between bands has a local peak of 18 at 2.4 eV. For light polarised along a, the ε₂ of the transitions between bands is already over 1 at 0.3 eV, the lowest energy that is looked at, so no onset is given. A clear window, in which it stays under 1 just above the plasmon, is looked for only where the plasmon lies under 5 eV.", "At 633 nm, by axis, ε is 1.1 + 18i along a, 2.4 + 10i along b and 3.9 + 11i along c. Depending on the polarisation, it reflects 50% along a, 39% along b and 39% along c, a contrast of 12 points by the unrounded values.", "Between 0.5 and 5 eV, a small sphere of it in water absorbs with its most prominent peak at 1.85 eV, where its cross-section for each volume is 15 μm² per μm³ and ε is −0.62 + 11i for the polarisation that absorbs most. By 5 eV that cross-section has risen further, to 68. The sphere's plasmon needs ε₁ near −3.5 and a small ε₂.", "From 2.33 eV to 2.70 eV, ε₁ is negative for one polarisation and positive for another, and that is the widest of several such stretches. But to count as hyperbolic it has to be larger in size than ε₂ in both, and no such range is 0.05 eV wide. Within that stretch it comes nearest at 2.61 eV, where ε is −0.62 + 16i along a, 3.0 + 17i along b and −2.9 + 18i along c."]}, "run_times": {"this_property": ["r²SCAN single point with independent-particle optics (9 atoms, 360 k-points, 180-point k-mesh for the optics, 149 bands, k·p interpolation between the k-points): 2.3 min on 4 vCPUs (AMD EPYC)."]}}